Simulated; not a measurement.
{"formula": "HfP2O6Cl2", "space_group": "P-3m1", "property": "one free layer's structure and bands, and the energy to peel it off the crystal", "method": {"name": "r²SCAN+rVV10, with HSE06 for the gap that is marked so", "program": "dft", "known_error": "In our tests its exfoliation energies lay within the wide scatter of measurements for three crystals and 35% under the one measurement for a fourth, the gaps of 11 monolayers were on average a fifth narrower than tunnelling spectra give on a substrate (which itself narrows them), and the ionisation energies of three dichalcogenides were within 0.15 eV of the usual values on a substrate, so that with the narrow gaps their affinities came out 0.4 to 0.6 eV too large, while wide-gap BN's ionisation energy was 1.5 eV too small. Those tests were all without HSE06."}, "notes": ["The layer's other figures leave out spin–orbit coupling.", "The shortest contact between the crystal's layers is Cl–Cl.", "The layer was relaxed with about 14 Å of vacuum between its images, keeping its symmetry, and wasn't tested for distortions or unstable vibrations. Its cell is converged to about 0.3% by its stress, with any steps made between relaxations in fixed cells.", "The space group and the ground state are the bulk crystal's, as are the sizes of the errors in the later notes, though their warnings about the method hold for the layer too.", "The remaining notes are on the crystal's structure and ground state.", "The gap in r²SCAN+rVV10 is typically 20 to 30% too narrow, by our tests."], "caution": "Some of these results are doubtful; see the notes after them.", "structure": {"free_layer": {"layer_group_in_its_standard_setting": "p-3m1", "cell": {"a": 5.41, "b": 5.41, "gamma": 120.0}, "columns": ["element", "x", "y", "height_Å"], "atoms": [["Hf", 0.0, 0.0, 0.0], ["P", 0.3333, 0.6667, -1.617], ["P", 0.6667, 0.3333, 1.617], ["O", 0.1787, 0.3575, -1.182], ["O", 0.1787, 0.8213, -1.182], ["O", 0.6425, 0.8213, -1.182], ["O", 0.3575, 0.1787, 1.182], ["O", 0.8213, 0.1787, 1.182], ["O", 0.8213, 0.6425, 1.182], ["Cl", 0.3333, 0.6667, -3.615], ["Cl", 0.6667, 0.3333, 3.615]], "relaxed_in": "r²SCAN+rVV10"}, "bulk_crystal": {"cell": {"a": 5.483, "c": 6.612}, "sites": [["Hf", "1a", 0, 0, 0], ["P", "2d", "1/3", "2/3", 0.2383], ["O", "6i", 0.1803, 0.8197, 0.173], ["Cl", "2d", "1/3", "2/3", 0.5409]], "relaxed_in": "r²SCAN+rVV10", "starting_structure": "a calculated one from the Open Quantum Materials Database"}}, "values": {"exfoliation_energy_meV_per_Å2": 4.1, "exfoliation_energy_meV_per_atom": 10, "exfoliation_energy_without_relaxing_the_layer_meV_per_Å2": 5.5, "layer_band_gap_eV": 5.59, "layer_gap_is_direct": true, "layer_valence_top_at": "Γ", "layer_conduction_bottom_at": "Γ", "layer_band_gap_hse06_eV": 6.82, "layer_band_gap_with_spin_orbit_eV": 5.55, "layer_ionisation_energy_eV": 7.91, "layer_electron_affinity_eV": 2.32, "layer_magnetic_order": "none", "layer_thickness_between_outermost_nuclei_Å": 7.23, "layer_strain_when_freed_percent": -1.3, "layer_spacing_in_the_crystal_Å": 6.61, "shortest_contact_between_layers_Å": 3.21}, "ground_state": {"method": "r²SCAN+rVV10", "program": "dft", "energy_above_hull_meV_per_atom": 19, "magnetic_order": "none"}, "notes_on_the_results": {"notes": ["The exfoliation energy lies outside the usual range, so it may be wrong.", "Where the edges lie is less sure than the gap, since other valleys may come close.", "In HSE06, by the DFT code, at the same positions and without spin–orbit coupling, the layer's gap is 6.82 eV, direct or nearly so. The crystal's gap in HSE06 is 6.24 eV.", "In the DFT code's r²SCAN+rVV10, the layer's gap is 5.55 eV with spin–orbit coupling and 5.59 eV without."]}, "run_times": {"this_property": ["r²SCAN+rVV10 single point, 9 runs (11 atoms): from 10 s to 19 s (both of those: 100 k-points) on 4 vCPUs (Intel Xeon), summing to 2.0 min.", "r²SCAN+rVV10 relaxation in a fixed cell, 3 runs (11 atoms, 25 k-points, cell with vacuum): from 20 s to 24 s (both of those: 5 steps) on 4 vCPUs (Intel Xeon), summing to 66 s.", "r²SCAN+rVV10 single point with band energies, 2 runs (11 atoms, 25 k-points, bands at 33 k-points, cell with vacuum): 9 to 11 s each on 16 vCPUs (Intel Xeon).", "r²SCAN+rVV10 single point with band energies, 2 runs (11 atoms, 25 k-points, bands at 8 k-points, cell with vacuum): 13 to 15 s each on 4 vCPUs (Intel Xeon).", "HSE06 single point with band energies, 2 runs (11 atoms, bands at 2 k-points): 15 s (36 k-points) and 31 s (16 k-points, cell with vacuum) on 16 vCPUs (Intel Xeon).", "r²SCAN+rVV10+SOC single point with band energies (11 atoms, 16 k-points, bands at 7 k-points, cell with vacuum): 9 s on 16 vCPUs (Intel Xeon).", "Together these used 34 vCPU-minutes."]}}